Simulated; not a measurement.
{"formula": "GaAl3N4", "space_group": "Pm", "property": "lattice thermal conductivity", "of": {"temperature_K": 600}, "method": {"name": "the phonons' Boltzmann equation with three-phonon, four-phonon and isotope scattering, and wave-like tunnelling between branches, on forces from r²SCAN", "program": "The DFT code, phono3py 4.13 and FourPhonon 1.3, with our own scripts for the force constants", "known_error": "In our test of r²SCAN near 300 K on 44 crystals that are bonded in three dimensions, it lay typically 13% above single crystals' measured values and 50% above polycrystals', and one in ten was off by a factor of 2."}, "notes": ["Ga and Al are ordered here on sites with like surroundings, over which a real sample may mix them at random. The conductivity is the ordered model's. Scattering by disorder is left out, so the disordered alloy's may be several times lower, above all where it mixes unlike masses.", "The conductivity is a mean over directions, for the perfect lattice as it is at 0 K, whether or not that survives to this temperature.", "The force constants were fitted to the forces in 178 randomly displaced supercells, with Born charges found by perturbation theory with r²SCAN.", "The strongest bonds set the cubic forces' share, which says little of a loosely held atom.", "The carriers' medians are weighted by the heat that each mode carries, and that of the free path needn't be the product of the other two. These medians follow whichever modes still carry the heat, so more scattering can raise them.", "Branches are counted from the lowest at each wavevector.", "The phonons' mesh has 1,377 wavevectors, and a listed mode's share of the heat is that of all its equivalent wavevectors together. The modes nearest Γ also stand for the longer waves that the mesh misses, so their shares, and those of the lowest frequencies, depend on the mesh.", "The grains' walls are taken to scatter every phonon.", "Wavevectors q are in the reciprocal axes of the conventional cell.", "The remaining notes are on the crystal's structure and ground state.", "The gap in r²SCAN is typically 20 to 30% too narrow, by our tests."], "values": {"conductivity_W_per_m_K": 57, "conductivity_by_axis_W_per_m_K": {"a": 48, "b": 70, "c": 52}, "isotopically_pure_conductivity_W_per_m_K": 57, "conductivity_in_100_nm_grains_W_per_m_K": 26, "lattice_thermal_diffusivity_mm2_per_s": 17, "isochoric_heat_capacity_MJ_per_m3_K": 3.4, "heat_carriers": {"median_free_path_nm": 160, "median_speed_km_per_s": 5.2, "median_lifetime_ps": 30, "percent_of_heat_capacity_that_carries_half_the_heat": 0.87}, "frequency_below_which_heat_is_carried_cm-1": {"50%": 112, "90%": 338}, "percent_of_heat_by_frequency_cm-1": {"0 to 50": 9, "50 to 100": 34, "100 to 150": 22, "150 to 200": 9, "200 to 250": 5, "250 to 300": 7, "300 to 350": 6, "350 to 400": 3, "400 to 450": 1, "over 450": 4}, "percent_of_heat_by_branch": {"1": 27, "2": 26, "3": 22, "4": 4, "5": 3, "6": 4, "7 to 24": 15}, "modes_that_carry_the_most_heat": [{"branch": 3, "at": "q = (0, 1/17, 0)", "equivalent_wavevectors": 2, "frequency_cm-1": 63, "speed_km_per_s": 9.7, "lifetime_ps": 140, "percent_of_heat": 2.7}, {"branch": 3, "at": "q = (0, 0, 1/9)", "equivalent_wavevectors": 2, "frequency_cm-1": 67, "speed_km_per_s": 9.6, "lifetime_ps": 120, "percent_of_heat": 2.6}, {"branch": 3, "at": "q = (0, 1/17, 1/9)", "equivalent_wavevectors": 4, "frequency_cm-1": 91, "speed_km_per_s": 9.3, "lifetime_ps": 57, "percent_of_heat": 1.9}, {"branch": 2, "at": "q = (0, 0, 1/9)", "equivalent_wavevectors": 2, "frequency_cm-1": 38, "speed_km_per_s": 5.4, "lifetime_ps": 260, "percent_of_heat": 1.8}, {"branch": 3, "at": "q = (1/9, 1/17, 0)", "equivalent_wavevectors": 4, "frequency_cm-1": 90, "speed_km_per_s": 8.9, "lifetime_ps": 54, "percent_of_heat": 1.8}, {"branch": 1, "at": "q = (1/9, 0, 0)", "equivalent_wavevectors": 2, "frequency_cm-1": 39, "speed_km_per_s": 5.2, "lifetime_ps": 240, "percent_of_heat": 1.7}, {"branch": 2, "at": "q = (0, 1/17, 1/9)", "equivalent_wavevectors": 4, "frequency_cm-1": 52, "speed_km_per_s": 5.5, "lifetime_ps": 140, "percent_of_heat": 1.6}, {"branch": 1, "at": "q = (1/9, 1/17, 0)", "equivalent_wavevectors": 4, "frequency_cm-1": 53, "speed_km_per_s": 5.4, "lifetime_ps": 130, "percent_of_heat": 1.6}], "heat_capacity_weighted_anharmonic_linewidth_percent_of_frequency": 0.62, "cubic_forces_at_classical_thermal_displacements_percent_of_harmonic": 18, "four_phonon_percent_of_heat_carrying_phonons_scattering": 5, "tunnelling_percent_of_conductivity": 0}, "structure": {"cell": {"a": 5.038, "b": 3.125, "c": 5.411, "beta": 90.04}, "sites": [["Ga", "1a", 0, 0, 0], ["Al", "1a", 0.4985, 0, 0.3346], ["Al", "1b", 0.4988, 0.5, 0.8313], ["Al", "1b", 0.9992, 0.5, 0.4989], ["N", "1a", 0.3888, 0, 0.9999], ["N", "1a", 0.8761, 0, 0.3403], ["N", "1b", 0.3768, 0.5, 0.4991], ["N", "1b", 0.8741, 0.5, 0.8255]], "relaxed_in": "r²SCAN", "starting_structure": "a calculated one from the Materials Project"}, "ground_state": {"method": "r²SCAN", "program": "dft", "energy_above_hull_meV_per_atom": 4, "magnetic_order": "none"}, "notes_on_the_results": {"notes": ["The conductivity would be 5% higher without four-phonon scattering, and 2% lower in the relaxation-time approximation.", "Our own correction for the longest sound waves, which phono3py's mesh samples poorly, gives 13% of the conductivity.", "A separate calculation of its harmonic spectrum, by frozen waves, found no imaginary mode at its own wavevectors."]}, "run_times": {"this_property": ["Drawing of randomly displaced supercells: 2 s on 4 vCPUs (AMD EPYC).", "r²SCAN single point, 180 runs: from 4 s (24 atoms, 2×2×2 k-mesh) to 15 s (40 atoms, 12 k-points) on 4 vCPUs (AMD EPYC), summing to 24 min.", "r²SCAN single point, 2 runs (40 atoms, 3×3×3 k-mesh): 8 to 11 s each on 16 vCPUs.", "r²SCAN DFPT permittivity and Born charges with their ground state (8 atoms, 108 k-points, 108-point k-mesh for the density and further k-points of its own for the field's response): 5 s on 16 vCPUs (AMD EPYC).", "phono3py and FourPhonon, phonon Boltzmann transport with three-phonon scattering and randomly sampled four-phonon processes, after a fit of force constants to given forces (8 atoms, 1,377 three-phonon q-points): 7.4 min on 16 vCPUs (Intel Xeon).", "Together these used 3.7 vCPU-hours."]}}